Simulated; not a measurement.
{"formula": "Co2AlB2", "space_group": "P4/mbm", "property": "magnetocrystalline anisotropy and orbital moments", "method": {"name": "r²SCAN with spin–orbit coupling, in the projected form, by second variation, summed by tetrahedra", "program": "dft", "known_error": "On 20 ferromagnetic metals in our tests, given their measured structures and orders, it had the measured easy direction for 16 and the anisotropy constant within a factor of two for 10, but another order can reverse its sign. r²SCAN has no unique form for spins that can tilt. On 60 random magnets with small cells, in the DFT code but with smearing, older PAW data and coarser k-meshes, the spin–orbit part in its multicollinear form, which we trust less, differed from the projected form's by a median of 21%, and had the other sign for 6. In the projected form, second variation came within 10% of self-consistent runs for 56 of the 58 of those that had both."}, "notes": ["The anisotropy is for 0 K, and includes the dipolar energy. We haven't tested the orbital moments against measurements.", "The remaining notes are on the crystal's structure and ground state.", "r²SCAN puts the magnetic metals Cr, Fe and Co too low in energy beside many of their compounds, so one that has been made can seem unstable, most of all where that element is among its competing phases.", "r²SCAN can give a metal moments that are too large, or that the real one lacks, and can choose the wrong order."], "caution": "The crystal's structure or ground state is in some doubt; see the notes after the results.", "structure": {"cell": {"a": 5.719, "c": 2.63}, "sites": [["Co", "4g", 0.178, 0.678, 0], ["Al", "2b", 0, 0, 0.5], ["B", "4h", 0.3892, 0.8892, 0.5]], "relaxed_in": "r²SCAN", "starting_structure": "a calculated one from the Alexandria database"}, "values": {"anisotropy_constant_MJ_per_m3": 0.047, "anisotropy_energy_meV_per_magnetic_atom": 0.0063, "easy_axis": "c", "hard_axis": "[1 −1 0]", "direction_is_clear_of_the_k_point_error": true, "orbital_moments_μB": {"spins along c": {"Co": 0.016, "B": 0.002}, "spins along [110]": {"Co": 0.012, "B": 0.003}}}, "ground_state": {"method": "r²SCAN", "program": "dft", "energy_above_hull_meV_per_atom": 89, "magnetic_order": "antiferromagnetic", "kind_of_order_is_decided_in_this_method": false}, "notes_on_the_results": {"notes": ["In the calculated order, spins are parallel out to 2.88 Å, and opposed in half of the Co–Co pairs at 2.98 Å and in none at 3.90 Å. The real crystal's pattern can be another.", "Spin–orbit coupling is added to the collinear state by second variation. In r²SCAN the spin moments within atomic spheres are Co ±0.65 and ±0.56 μB.", "The easiest direction is c. Spins along [110] cost 0.0063 meV per magnetic atom more, and along [1 −1 0], the hardest, 0.0138. The barrier between the first two is K = 0.047 MJ/m³, to within about 0.014 from the k-points and how they are summed. The order has less symmetry than the crystal, and these directions are for one of its domains.", "In meV per magnetic atom, the energy along [110] less that along c is made of +0.0040 from spin–orbit coupling in second variation with smearing, −0.0037 from removing the smearing and +0.0061 from the dipolar fields between the atoms (without a sample's shape). Half the change in each element's spin–orbit energy is Co +0.0043, Al −0.0002, B +0.0001. That splits what two elements cause together equally between them, and would add up to the first part if second order were exact. The shares leave out what removing the smearing adds, so they are at best a rough guide to which element causes the anisotropy.", "Orbital moments are means over a site's atoms, projected on orthogonalised (Löwdin) atomic orbitals, in second variation, and positive where parallel to the atom's spin.", "The dipolar part is summed over the spin density of the run without spin–orbit coupling. It leaves out each atom's field on itself, taking an atom to be all the points that lie nearest to it.", "In its projected form, r²SCAN sees the spin density only along the direction that is being tested, so a tilt of the spins away from that direction has no exchange field.", "The finest k-mesh has 2,048 points. The directions' energies are summed on it by tetrahedra, which have no smearing but converge more slowly with the k-mesh. The density, the spin and orbital moments and the elements' shares have a Gaussian smearing of 0.1 eV. The PAW data and the cutoff, of 561 eV, are the defaults of the DFT code.", "The remaining notes are on the crystal's structure and ground state.", "Another structure of this formula, one built by analogy with a form of Fe₂AlB₂, in space group Cmmm, lies 21 meV per atom below the crystal.", "The magnetic order is undecided, since the lowest states are too close to rank with confidence.", "In its magnetic order, a distortion strains the crystal by up to 0.2% and shifts atoms by up to 0.02 Å, which is averaged out in the structure that is given."]}, "run_times": {"this_property": ["r²SCAN single point (20 atoms, 256 k-points, spin-polarised): 14 s on 8 vCPUs (Intel Xeon).", "NumPy and SciPy, dipolar sum over the spin density: 5 s on 8 vCPUs (Intel Xeon).", "r²SCAN single point with force-theorem magnetic anisotropy, continued from the converged state (20 atoms, 256 k-points, 2,048-point k-mesh for the non-self-consistent bands, spin-polarised): 2.9 min on 8 vCPUs (Intel Xeon).", "Together these used 26 vCPU-minutes."]}}